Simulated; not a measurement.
{"formula": "Rb2Ta3MoO12", "space_group": "R-3m", "property": "magnetic ground state among collinear orders", "method": {"name": "r²SCAN", "program": "dft", "known_error": "On oxides and halides that come out as metals without a U in our tests, it told rightly whether a magnet has a net moment or is an antiferromagnet in 25 of 44, and gave moments to 32 of 38 that have no magnetic order. Its competing phases and elements may have used any of our builds. Put on one zero, their energies agreed within 0.13 meV per atom in nine of ten, but about one magnetic run in fifty ended in another state."}, "notes": ["The moments are spins alone, and a site's is that within a sphere whose radius is about 0.4 of its atom's shortest bond.", "A label such as O1 counts that element's sites, in the structure's order.", "The values with spin–orbit coupling rest on a further run, with no atom moved and the spins started along c. All the others leave it out.", "Without a U, r²SCAN can turn an insulating oxide or halide with moments into a metal.", "r²SCAN can give a metal moments that are too large, or that the real one lacks, and can choose the wrong order."], "caution": "Some of these results are doubtful; see the notes after them.", "values": {"magnetic_order": "ferromagnetic", "kind_of_order_is_decided_in_this_method": false, "net_moment_μB_per_formula_unit": 1.0, "magnetisation_T": 0.041, "site_moments_μB": {"O1": 0.05, "O2": 0.12}, "spin_polarisation_at_fermi_level_percent": -98, "whole_band_gap_of_the_insulating_spin_eV": 3.08, "with_spin_orbit": {"net_spin_moment_μB_per_formula_unit": 1.0}, "without_it_on_the_same_k_points": {"net_spin_moment_μB_per_formula_unit": 1.0}, "list_of_orders": [{"order": "parallel spins", "energy_meV_per_magnetic_atom": 0}, {"order": "no moments", "energy_meV_per_magnetic_atom": 10.7}]}, "structure": {"cell": {"a": 7.387, "c": 17.953}, "sites": [["Rb", "6c", 0, 0, 0.3761], ["Ta", "9d", 0.5, 0, 0.5], ["Mo", "3a", 0, 0, 0], ["O", "18h", 0.121, 0.879, 0.9386], ["O", "18h", 0.1258, 0.8742, 0.1895]], "relaxed_in": "r²SCAN", "starting_structure": "a calculated one from the Alexandria database"}, "ground_state": {"method": "r²SCAN", "program": "dft", "energy_above_hull_meV_per_atom": 74}, "notes_on_the_results": {"notes": ["By their coarse meshes of k-points, the list's energies can be several meV off.", "The polarisation is averaged over about 0.1 eV, and is negative since it favours the minority spin.", "The magnetic order is undecided, since a rougher run with opposed spins, which are slight within the atomic spheres, ended near or below parallel spins and wasn't followed up. The values are for the lowest of the other states.", "No state is clearly lower than this one, of those found from seven collinear starts. The list's distances and energies, per magnetic atom, are from rougher runs with fewer k-points, on the structure relaxed from parallel spins. With the two compared states relaxed and with the full k-points, the best other state lies 9.5 meV per magnetic atom higher. One rougher run, whose opposed spins are slight within the atomic spheres, ended 2.4 meV per magnetic atom above parallel spins, and isn't counted among the other states. So parallel spins may lead by less or not at all. The atoms that count as magnetic here are half of the O.", "The ground state's Fermi level lies about 0.2 eV below a gap of about 2.8 eV, with 1 hole between them for every 18 atoms. It is a half-metal, with its gap in the majority spin."]}}